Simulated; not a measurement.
{"property": "capture of carriers at a defect's level", "host": "wurtzite AlN", "formula": "AlN", "space_group": "P6_3mc", "defect": "C on a site of N next to Sc on a site of Al", "symbol": "C_N–Sc_Al", "level": "(+3/+2)", "series": ["Capture at the levels of C_N–Sc_Al in wurtzite AlN", "Capture at the (+3/+2) level of C_N in wurtzite AlN, alone and with a neighbouring defect", "Capture at the (+3/+2) level of Sc_Al in wurtzite AlN, alone and with a neighbouring defect"], "method": "Every value is calculated by DFT, and not measured, in our plane-wave PAW DFT code. Each is under its method's name: the screened hybrid HSE06; DD-r²SCAN, which is r²SCAN with a share of 1/ε∞ = 0.236 of unscreened exact exchange; the middle-range hybrid HISS; or plain r²SCAN, whose gap is too narrow. The cell has 160 sites, on r²SCAN's lattice, with one mean-value k-point and smooth cutoffs centred on 480 eV (HSE06 and HISS) and 510 eV (DD-r²SCAN and r²SCAN). Each charge's start came from a search of many sites, shapes and spins in r²SCAN and HSE06, on an earlier build. HSE06 relaxed those starts. To find two states that a downhill path joins, one charge's structure is then given the other charge and relaxed. Each method relaxed both states at those spins, and followed each along the line through the minima, with closed shells kept unpolarised. Lower electronic states were searched for at both minima's structures, and not at the other points. The points take a looser SCF tolerance than the default, which moved a test's energy by under 0.2 meV. Where the carrier leaves its orbital on the defect, the difference of the two curves is extended as a straight line. Levels have Kumagai and Oba's correction (Phys. Rev. B 89, 195205), and count from that method's own band edges. The ions beyond the cell are added, as a second vibration that a point charge displaces, to the relaxation energies, Huang–Rhys factors, light, barriers and cross-sections. Cross-sections follow Alkauskas, Yan and Van de Walle (Phys. Rev. B 90, 075202), on each method's anharmonic curves. All take HSE06's electron–phonon coupling with the bands within 26 meV of the edge, uncorrected for the cell's charge, and a point charge's Sommerfeld factor at HSE06's harmonic mean mass. That analysis is by our own code. There is no spin–orbit coupling, dispersion term, vibrational entropy or narrowing of the gap by vibrations.", "lab_check": {"result": "This kind missed most of the marks that were set before it was compared with measurements. Only its levels passed. The figures are HSE06's, mostly for Si, Ge and GaN, and no gate oxide or silicon nitride was checked.", "levels": "Passed in HSE06 and DD-r²SCAN, and missed in the other two. 55 of 57 were found, and missed by 0.13 eV on average (10% of the gap), and by up to 0.67. DD-r²SCAN's missed by 0.13, HISS's by 0.18 and r²SCAN's by 0.28. Differences within a host missed by 0.14 eV, which is 90% of their mean size, though those over 0.2 eV had the right sign in 93% of pairs. The only three in oxides (Ga₂O₃ and ZnO) were all about 0.4 eV too shallow (34 to 71% of their depth). HSE06's gaps of GaN and AlN are 8% too narrow, and the other hybrids' 5 to 16% too wide. Oxides' gaps may be further off.", "relaxation_energies": "Missed. 20 were too large by 0.17 eV on average (53% of the measured mean), as an offset and not a factor, and the other hybrids' were larger still. In GaN about 0.07 eV of that comes from how the measured ones are defined. Changes within a host were good to 28%, and those over 0.1 eV had the right sign in 96% of pairs. Ten phonon energies were 37% too low, largely as they leave out the ions beyond the cell.", "light": "Missed. All 16 energies were too low, by 0.45 eV on average (17%; DD-r²SCAN's missed by 12% and HISS's by 11%) and by up to 1.3 in ZnO, though changes over 0.2 eV within a host all had the right sign. Ten widths in GaN were within 11% on average, but their order was unreliable.", "cross_sections": "Missed badly. 30 of 44 got a value. The 16 that release under three times their relaxation energy were off by a median factor of 10, and by up to 10⁵. The other 14 were off by a median factor of about 6,000, and by up to 10¹⁰ or more, nearly all too low, as were all 7 at attractive centres.", "barriers": "Missed. The cross-sections' own had a value for only 11, which missed by 0.02 eV on average, or as much as their size. Of the 16 classical barriers on the curves, 8 were under 0.1 eV, and the rest were 0.12 to 2.3 eV. So a high barrier or a small cross-section here doesn't show that the real capture is slow."}, "known_error": "A random sample, of 69 levels of 25 defects, was repeated in HSE06 in a cell about twice as large, at one k-point. In gaps over 2 eV the levels moved by 0.3% of the gap on average, the relaxation energies by 1.5% of their mean and the barriers by 5% of theirs. In narrower gaps those were 1.3%, 7% and 27%, the last mostly in a few cases. Cross-sections typically moved under twofold, but at worst by over 10⁵ (in Ge). By the later, fuller set of those repeats, about one in nine distances between the minima, and one in seven Huang–Rhys factors, moved by 10% or more. Searching 26 crossings in all coordinates changed their barriers by about 20% of their mean, and lowered 5 by over 0.1 eV. In a small cell, VASP's HSE06 repeated 172 sums of the two relaxation energies to 0.3% of their mean in the wider gaps, and to 0.5% in the narrower. In one more it ended in another electronic state, and was 55% higher. A barrier that rests on an extended curve is rough. Searching 61 defects again, with three times the random moves, found a lower state at 7 of their 183 stable charges (4%).", "definitions": "Q is the mass-weighted distance along the straight line from the higher charge's minimum (x = 0) to the lower's (x = 1). A charge's relaxation energy is its energy at the other's structure above its own minimum. Its phonon energy is from the cell's curvature along Q about that minimum, and its Huang–Rhys factor counts the phonons in its relaxation. A barrier on the curves is the least classical energy at which the two states meet, with the carrier at its band's edge. Tunnelling or a crossing off the line can make a real activation energy far lower, and a repulsive centre's field adds to it. Marcus's is (released − λ)²/4λ, for the mean relaxation energy λ, where the two are within twofold. A capture is inverted if it releases more than the final charge's relaxation energy. Light's energies are vertical ones, between the level and that band's edge. They're given where they lie in the gap and both charges keep the carrier on the defect, and don't show that it glows. A width is at half height, for a Gaussian. It takes one vibration along the line for all those in the cell, and so is narrower than they would give wherever soft and stiff ones both take part. A cross-section is for direct capture by many phonons alone, into one final structure, and is the coefficient over √(3kT/m), with the density-of-states mass. It leaves out capture through excited or hydrogen-like states, other vibrations, Auger capture and light, so a real one can be far larger. The carrier is taken to be in its band, though many oxides trap holes by themselves. A host's atom between the sites, with an empty site beside it, has sometimes just swung aside by about 1 Å, with its bonds whole. A small v is a vacancy.", "notes_with_values_in_HSE06_unless_they_name_another_method": ["Some of these results are doubtful; see the notes after them."], "band_gap_eV": {"HSE06": 5.59, "DD-r²SCAN": 6.65, "HISS": 6.62, "r²SCAN": 4.91}, "level_above_valence_band_eV": {"HSE06": 0.59, "DD-r²SCAN": 0.95, "HISS": 0.99, "r²SCAN": -0.06}, "distance_between_the_minima_u½Å": {"HSE06": 2.43, "DD-r²SCAN": 2.42, "HISS": 2.44, "r²SCAN": 2.33}, "longest_move_of_an_atom_Å": {"HSE06": 0.3, "DD-r²SCAN": 0.31, "HISS": 0.3, "r²SCAN": 0.3}, "part_of_each_relaxation_energy_from_ions_beyond_the_cell_eV": 0.2, "states": [{"charge": 3, "net_spin_μB": 0, "structure_in_HSE06": "One C lies between the sites, with 1 N at 1.36 Å, 2 Al at 1.99 to 2.01 Å and 1 Sc at 2.39 Å. One Sc lies on a 4-fold site of Al, with 3 N at 2.01 to 2.08 Å and 1 C at 2.39 Å. A 4-fold site of N is empty, 1.06 Å from the C and 1.67 Å from the Sc. Those two atoms are 2.39 Å apart. Of the host's other atoms, these have drawn together: Al–N from 3.08 to 2.24 Å. Of the host's other atoms, these have drawn apart: Al–N from 1.90 to 3.17 Å.", "relaxation_energy_eV": {"HSE06": 1.18, "DD-r²SCAN": 1.28, "HISS": 1.36, "r²SCAN": 0.99}, "phonon_energy_meV": {"HSE06": 41, "DD-r²SCAN": 43, "HISS": 44, "r²SCAN": 40}, "Huang_Rhys_factor": {"HSE06": 26.0, "DD-r²SCAN": 27.0, "HISS": 28.0, "r²SCAN": 21.0}}, {"charge": 2, "net_spin_μB": 1, "structure_in_HSE06": "One C lies 0.79 Å from a 4-fold site of N, with 1 N at 1.54 Å, 2 Al at 1.95 to 1.99 Å and 1 Sc at 2.28 Å. One Sc lies on a 4-fold site of Al, with 3 N at 2.01 to 2.08 Å and 1 C at 2.28 Å. Those two atoms are 2.28 Å apart. Of the host's other atoms, these have drawn together: Al–N from 3.08 to 2.27 Å. Of the host's other atoms, these have drawn apart: Al–N from 1.90 to 3.27 Å.", "relaxation_energy_eV": {"HSE06": 1.13, "DD-r²SCAN": 1.21, "HISS": 1.24, "r²SCAN": 1.06}, "phonon_energy_meV": {"HSE06": 38, "DD-r²SCAN": 39, "HISS": 39, "r²SCAN": 38}, "Huang_Rhys_factor": {"HSE06": 26.0, "DD-r²SCAN": 28.0, "HISS": 29.0, "r²SCAN": 25.0}}], "electron_capture": {"reaction": "C_N–Sc_Al(+3) + e⁻ → C_N–Sc_Al(+2)", "centre": "attractive", "energy_released_eV": {"HSE06": 5.01, "DD-r²SCAN": 5.7, "HISS": 5.62, "r²SCAN": 4.96}, "barrier_rests_on_an_extended_curve_in": "HSE06, DD-r²SCAN, HISS and r²SCAN", "barrier_on_the_curves_eV": {"HSE06": "over 2.5", "DD-r²SCAN": "over 2.5", "HISS": "over 2.5", "r²SCAN": "over 2.5"}, "Marcus's_barrier_eV": {"HSE06": "over 2.5", "DD-r²SCAN": "over 2.5", "HISS": "over 2.5", "r²SCAN": "over 2.5"}, "emitted_light_eV": {"HSE06": 3.88, "DD-r²SCAN": 4.49, "HISS": 4.38, "r²SCAN": 3.9}, "its_width_at_0_K_eV": {"HSE06": 0.54, "DD-r²SCAN": 0.57, "HISS": 0.57, "r²SCAN": 0.54}, "doubts_on_the_cross_section": "In HSE06 the capture releases over three times its relaxation energy, where one vibration gives far too little, and other routes usually take over. An attractive centre often captures much faster through its hydrogen-like states.", "direct_multiphonon_cross_section_at_300_K_cm²": {"HSE06": "under 1e-24", "DD-r²SCAN": "under 1e-24", "HISS": "under 1e-24", "r²SCAN": "under 1e-24"}, "in_HSE06": {"coupling_eV_per_u½Å": 0.07, "coupling_taken_at": "C_N–Sc_Al(+2)", "Sommerfeld_factor_at_300_K": 33.0}}, "hole_capture": {"reaction": "C_N–Sc_Al(+2) + h⁺ → C_N–Sc_Al(+3)", "centre": "repulsive", "energy_released_eV": {"HSE06": 0.59, "DD-r²SCAN": 0.95, "HISS": 0.99, "r²SCAN": -0.06}, "barrier_on_the_curves_eV": {"HSE06": 0.08, "DD-r²SCAN": 0.02, "HISS": 0.03}, "Marcus's_barrier_eV": {"HSE06": 0.07, "DD-r²SCAN": 0.02, "HISS": 0.02, "r²SCAN": 0.29}, "absorbed_light_that_frees_the_carrier_eV": {"HSE06": 1.72, "DD-r²SCAN": 2.16, "HISS": 2.24, "r²SCAN": 1.01}, "doubts_on_the_cross_section": "A point charge overstates the repulsion of so heavy or weakly screened a carrier.", "direct_multiphonon_cross_section_at_300_K_cm²": {"HSE06": 2.3e-22, "DD-r²SCAN": 1.7e-21, "HISS": 1.5e-21, "r²SCAN": "under 1e-24"}, "its_range_among_the_hybrids_in_decades": 0.9, "in_HSE06": {"coupling_eV_per_u½Å": 0.0082, "coupling_taken_at": "C_N–Sc_Al(+3)", "Sommerfeld_factor_at_300_K": 4.3e-06, "coefficient_at_300_K_cm³_per_s": 2.1e-15, "cross_section_cm²": {"150 K": 2.5e-24, "450 K": 2e-21}, "its_activation_energy_near_300_K_eV": 0.15}}, "agreement_between_methods": {"the_level_lies": {"in the gap's lower half": "HSE06, DD-r²SCAN and HISS", "outside the gap": "r²SCAN"}, "the_lower_barrier_on_the_curves_is": {"the hole's": "HSE06, DD-r²SCAN, HISS and r²SCAN"}, "the_electron's_capture_is": {"inverted": "HSE06, DD-r²SCAN, HISS and r²SCAN"}, "the_hole's_capture_is": {"not inverted": "HSE06, DD-r²SCAN, HISS and r²SCAN"}, "range_of_λ_among_the_hybrids_as_percent_of_its_mean": 12}, "atoms_in_HSE06": {"orbital_that_takes_the_carrier": "By Löwdin's projections at x = 0.5 and one k-point, which can make like atoms differ, it has 51% on C1 (mostly p), 13% on N1 (mostly p) and 7% on Sc1 (mostly d), and 2% on the half of the atoms that is furthest from the defect.", "bonds_and_near_distances_that_change_most_Å_from_+3_to_+2": ["Al2–N6 2.338 → 2.546", "N1–C1 1.365 → 1.540", "C1–Sc1 2.393 → 2.276", "Al4–N1 2.076 → 2.002", "Al5–N1 2.035 → 1.963", "Al3–N5 1.823 → 1.884"], "columns": "atom | place at x = 0, in Å from the defect's middle | move to x = 1, in Å | moments at x = 0 and 1, in μB | Bader charges likewise", "nearest_atoms": ["C1 | -0.45 -0.77 -0.65 | -0.11 0.18 0.21 | 0.00 0.50 | -0.66 -1.36", "Sc1 | 0.93 0.79 0.53 | 0.05 -0.01 0.02 | 0.00 0.09 | 1.93 1.92", "N1 | -0.50 -1.55 -1.77 | -0.03 0.02 0.11 | 0.00 0.11 | -1.86 -1.87", "Al1 | -0.48 -2.14 0.80 | -0.01 0.05 0.00 | 0.00 0.03 | 2.45 2.46", "Al2 | -0.47 0.19 -2.41 | -0.03 0.01 0.15 | 0.00 0.03 | 2.48 2.47", "N2 | 2.67 -0.09 0.06 | 0.04 -0.01 0.01 | 0.00 0.00 | -2.29 -2.30", "N3 | 1.07 2.75 0.05 | 0.01 0.00 0.00 | 0.00 0.00 | -2.31 -2.33", "N4 | 1.04 0.85 2.61 | 0.01 -0.01 0.02 | 0.00 0.00 | -2.33 -2.34", "Al3 | -2.34 1.03 0.79 | 0.19 -0.17 -0.15 | 0.00 0.05 | 2.42 2.43", "Al4 | 1.17 -2.78 -1.68 | -0.07 0.09 0.03 | 0.00 0.02 | 2.48 2.48", "Al5 | -2.12 -2.78 -1.68 | 0.02 0.07 0.02 | 0.00 0.02 | 2.48 2.48", "N5 | -2.01 0.86 2.57 | 0.02 -0.03 -0.06 | 0.00 0.01 | -2.47 -2.47", "N6 | -0.47 0.03 -4.75 | -0.01 0.00 -0.06 | 0.00 0.00 | -2.51 -2.50"]}, "curves_in_HSE06": {"columns": "x | Q in u½Å | the cell's energy in eV above its own minimum, of C_N–Sc_Al(+3) | of C_N–Sc_Al(+2). Brackets mark a point that the curve leaves out, as one charge's electrons are changing their state there or before it, and a dash one that wasn't obtained.", "points": ["-1.34 | -3.25 | 2.622 | (5.630)", "-1.01 | -2.46 | 1.421 | 4.030", "-0.69 | -1.67 | 0.621 | 2.755", "-0.36 | -0.87 | 0.159 | 1.744", "0.00 | 0.00 | 0.000 | 0.930", "0.25 | 0.61 | 0.069 | 0.523", "0.50 | 1.21 | 0.266 | 0.235", "0.75 | 1.82 | 0.573 | 0.060", "1.00 | 2.43 | 0.976 | 0.000", "1.38 | 3.36 | 1.763 | 0.163", "1.72 | 4.18 | (2.605) | 0.656", "2.00 | 4.86 | (3.499) | 1.475", "2.25 | 5.46 | – | 2.689"]}, "host_crystal": {"primitive_cell_Å": ["3.1071 0.0000 0.0000", "-1.5536 2.6908 0.0000", "0.0000 0.0000 4.9789"], "supercell_matrix": [[-4, 0, 0], [1, -2, 2], [2, 5, 0]], "nearest_image_Å": 12.4, "means_over_directions_in_r²SCAN": {"optical_permittivity": 4.24, "static_permittivity": 8.23, "mean_longitudinal_optical_phonon_meV": 113}, "masses_of_one_band_and_valley_in_HSE06": {"electron": {"density_of_states": 0.3, "harmonic_mean": 0.3}, "hole": {"density_of_states": 1.6, "harmonic_mean": 0.64}}}, "notes_on_the_results": {"notes_with_values_in_HSE06_unless_they_name_another_method": ["In C_N–Sc_Al(+3), C has left its site.", "At its own structure C_N–Sc_Al(+3) has a lower electronic state than the one whose values are given: by 0.04 eV in DD-r²SCAN (net spin 0 μB) and 0.02 eV in r²SCAN (net spin 0 μB).", "At the other charge's structure C_N–Sc_Al(+3) has a lower electronic state than the one whose values are given: by 0.09 eV in DD-r²SCAN (net spin 0 μB).", "C_N–Sc_Al(+2) is never the lowest charge (a negative U), by at least 0.10 eV: +3 and +1 are equal at 0.49 eV from the valence band's edge.", "In r²SCAN the level lies outside the gap, so one of the two charges would give up its carrier to a band."]}, "run_times": ["HSE06 relaxation and search for lower electronic states in our DFT code, 3 runs (160 atoms): 22 to 36 s each on one H100.", "HSE06 in our DFT code: both charges' relaxations, the points of both curves, and the searches for lower electronic states (160 atoms): 150 s on one H100.", "HSE06 relaxation of the perfect supercell, and band edges in the primitive cell, in our DFT code (160 atoms): 16 s on one H200.", "HSE06 electron–phonon couplings with the band edges in our DFT code (160 atoms): 104 s on one H100.", "DD-r²SCAN in our DFT code: both charges' relaxations, the points of both curves, and the searches for lower electronic states (160 atoms): 379 s on one H100.", "DD-r²SCAN relaxation of the perfect supercell, and band edges in the primitive cell, in our DFT code (160 atoms): 17 s on one H200.", "HISS in our DFT code: both charges' relaxations, the points of both curves, and the searches for lower electronic states (160 atoms): 210 s on one H100.", "HISS relaxation of the perfect supercell, and band edges in the primitive cell, in our DFT code (160 atoms): 34 s on one H200.", "r²SCAN in our DFT code: both charges' relaxations, the points of both curves, and the searches for lower electronic states (160 atoms): 1,165 s on 32 vCPUs (Intel Xeon Platinum 8488C).", "r²SCAN relaxation of the perfect supercell, and band edges in the primitive cell, in our DFT code (160 atoms): 12 s on one H200."]}